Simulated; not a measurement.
{"formula": "P", "space_group": "Pm", "property": "spin–orbit splittings at the band edges", "method": {"name": "r²SCAN with spin–orbit coupling", "program": "dft", "known_error": "In our tests on 11 semiconductors with no atom heavier than tellurium, r²SCAN's split-off energies were typically 5% under the measured ones (in Carrier and Wei, arXiv:cond-mat/0403409), while its gaps are usually too narrow, and its spin splittings have had only one test against measurement (Sakano et al., arXiv:1205.3005)."}, "notes": ["The bands, and so the gap, were made self-consistent with spin–orbit coupling, with no atom moved.", "Coordinates of k are in the reciprocal axes of the conventional cell.", "The remaining notes are on the crystal's structure and ground state.", "The gap in r²SCAN+rVV10 is typically 20 to 30% too narrow, by our tests."], "values": {"r²SCAN_gap_without_the_coupling_eV": 1.24, "r²SCAN_gap_with_the_coupling_eV": 1.23, "valence_top_at": "zone-boundary point k = (0, 0.5, 0)", "conduction_bottom_at": "near k = (0.43, 0, −0.39)", "valence_spin_splitting_meV": 0, "valence_spin_splitting_coefficient_α_eV_Å": "under 0.05", "conduction_spin_splitting_meV": 1}, "measured": ["Measured on P (black, Cmce): band gap 0.31 eV (electrical and photoconductivity measurements).", "Measured on P (black phosphorus, Cmce): band gap 0.34 eV (single crystal, literature experiment).", "Measured on P (orthorhombic black phosphorus (A17), Cmce): band gap 0.35 eV."], "structure": {"cell": {"a": 5.585, "b": 7.289, "c": 6.255, "beta": 104.17}, "sites": [["P", "1a", 0, 0, 0], ["P", "1a", 0.3861, 0, 0.208], ["P", "2c", 0.0705, 0.2347, 0.7938], ["P", "2c", 0.4468, 0.1546, 0.7661], ["P", "2c", 0.4698, 0.2365, 0.4317], ["P", "2c", 0.8625, 0.1571, 0.4599]], "relaxed_in": "r²SCAN+rVV10", "starting_structure": "a calculated one from the Alexandria database"}, "ground_state": {"method": "r²SCAN+rVV10", "program": "dft", "energy_above_hull_meV_per_atom": 98, "magnetic_order": "none"}, "notes_on_the_results": {"notes": ["Without the coupling, neither edge is a threefold level that lies clear of the other bands, so no split-off energy is given.", "Spins at the valence edge: the band's two branches lie within 1 meV of each other. Near the zone-boundary point k = (0, 0.5, 0) they have no splitting that is linear in k, or one with a coefficient under 0.05 eV Å. The fit gives about 0.014, which is too small to be resolved here.", "Spins at the conduction edge: the band's two branches lie within 1 meV of each other. The edge lies 0.120 Å⁻¹ from the zone-boundary point k = (0.5, 0, −0.5), where time reversal makes them meet, and 10 meV lower than the band there. That is more than the splitting, so the edge has been moved by something else, and no linear coefficient describes it.", "The remaining notes are on the crystal's structure and ground state.", "The crystal lies 98 meV per atom above another structure of this formula, in space group P2/c."]}, "run_times": {"this_property": ["r²SCAN single point, 2 runs (10 atoms): 7 s (40 k-points) and 18 s (160 k-points) on 4 vCPUs (AMD EPYC).", "r²SCAN single point with band energies (10 atoms, 40 k-points, bands at 95 k-points): 8 s on 16 vCPUs (AMD EPYC).", "r²SCAN single point with band energies, 2 runs (10 atoms, 40 k-points): 12 s (bands at 15 k-points) and 15 s (bands at 35 k-points) on 4 vCPUs (AMD EPYC).", "r²SCAN+SOC single point with band energies (10 atoms, 40 k-points, with a search for the band edges over many further k-points): 31 s on 16 vCPUs (AMD EPYC).", "Together these used 14 vCPU-minutes."]}}